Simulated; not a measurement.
{"formula": "Ho8Rh5C12", "space_group": "C2/m", "property": "plasma frequency and Fermi velocity", "method": {"name": "r²SCAN", "program": "Our DFT code and BoltzTraP2 26.3.1", "known_error": "In our tests on 28 metals, its plasma frequencies missed the measured ones by 13% in the median and were mostly too high, most of all in the magnets Fe and FeSn, at 1.7 and 2.6 times the measured."}, "notes": ["BoltzTraP2 interpolated the bands from 481 irreducible k-points. The sums over the Fermi surface are at 300 K, without spin–orbit coupling. The plasma frequency is Drude's, unscreened. All electrons are taken to have one mean free path λ, which isn't calculated. Correlations that make electrons heavier are left out.", "The remaining notes are on the crystal's structure and ground state.", "Ho is calculated as trivalent, with its 4f electrons held in the core, so their moment and levels are left out. Its PAW file is pslibrary's, regenerated with an added f projector that was set by agreement with VASP."], "values": {"plasma_frequency_eV": 2.3, "rms_fermi_velocity_1e5_m_per_s": 3.99, "resistivity_times_mean_free_path_1e-16_ohm_m2": 39.3, "lowest_plasma_frequency_eV": 1.64, "highest_plasma_frequency_eV": 2.81, "resistivity_times_mean_free_path_along_best_axis_1e-16_ohm_m2": 27.5, "resistivity_times_mean_free_path_along_worst_axis_1e-16_ohm_m2": 65.7}, "structure": {"cell": {"a": 27.748, "b": 3.513, "c": 7.335, "beta": 93.94}, "sites": [["Ho", "4i", 0.2936, 0, 0.8829], ["Ho", "4i", 0.3003, 0, 0.3916], ["Ho", "4i", 0.412, 0, 0.1729], ["Ho", "4i", 0.4531, 0, 0.707], ["Rh", "2a", 0, 0, 0], ["Rh", "4i", 0.1096, 0, 0.4896], ["Rh", "4i", 0.1163, 0, 0.1254], ["C", "4i", 0.0229, 0, 0.7543], ["C", "4i", 0.048, 0, 0.6127], ["C", "4i", 0.1589, 0, 0.8761], ["C", "4i", 0.1682, 0, 0.3452], ["C", "4i", 0.2073, 0, 0.869], ["C", "4i", 0.2163, 0, 0.3663]], "relaxed_in": "r²SCAN", "starting_structure": "a calculated one from the Materials Project"}, "ground_state": {"method": "r²SCAN", "program": "our DFT code", "energy_above_hull_meV_per_atom": 11, "magnetic_order_without_4f_moments": "none"}, "notes_on_the_results": {"notes": ["The plasma frequency is 2.81 eV along b, 2.30 along c and 1.64 normal to the bc plane, with a root mean square of 2.30. On their own k-mesh, these sums have 0.18 states per eV and atom at the Fermi level.", "The resistivity times λ is 27.5 × 10⁻¹⁶ Ω m² along b, 40.4 at 8° from c and 65.7 at 8° from the normal to the bc plane, with a harmonic mean of 39.3."]}, "run_times": {"this_property": ["Our DFT code, r²SCAN single point with band energies, 5 runs (25 atoms, 144 k-points): from 20 s (bands at 64 k-points) to 66 s (bands at 320 k-points) on 16 vCPUs (AMD EPYC), summing to 3.9 min.", "BoltzTraP2, band interpolation and Boltzmann transport, 3 runs (25 atoms, 7 bands): from 3 s (64 irreducible k-points) to 4 s (481 irreducible k-points) on 4 vCPUs (AMD EPYC), summing to 10 s.", "Together these used 62 vCPU-minutes."]}}